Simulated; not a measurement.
{"material": "amorphous Ge₂₂Te₄₆Se₃₂", "nominal_atomic_percent": {"Ge": 22.0, "Se": 32.0, "Te": 46.0}, "how_its_cells_were_made": "A learned potential (a NEP) cooled 6 melts of about 100 atoms (starting temperature 1200 K) at 0.7 K/ps, under 0.3 GPa, and another, PET-MAD, annealed them. VASP, in r²SCAN+rVV10 without spin, then relaxed each glass's atoms and volume at 0 K. The melts were cooled under a load, which was chosen to bring six trial glasses near their measured densities. So fast a quench leaves more disorder than a real glass has, and the composition may really crystallise or unmix.", "cell": "Number 1 of 6. One cell's values scatter about the glass's.", "atoms_in_the_cell": {"Ge": 22, "Se": 32, "Te": 46}, "structure": {"method": "A learned potential's quench, last relaxed in r²SCAN+rVV10 by our DFT code.", "cubic_cell_side_angstrom": 14.868, "positions_angstrom": {"Ge": [[11.99, 6.89, 9.78], [4.37, 7.16, 7.0], [5.71, 11.86, 4.84], [7.84, 9.35, 3.34], [13.02, 12.74, 14.54], [9.12, 13.85, 11.32], [10.76, 1.24, 8.64], [9.89, 3.97, 11.17], [8.13, 10.28, 12.41], [2.48, 10.89, 7.38], [5.99, 8.45, 9.94], [14.38, 9.11, 11.11], [6.16, 13.35, 13.2], [9.49, 5.97, 3.44], [6.94, 4.77, 5.9], [0.52, 5.46, 12.48], [5.48, 2.04, 7.73], [8.18, 6.68, 12.12], [8.37, 1.09, 5.84], [2.55, 7.49, 10.14], [14.85, 10.25, 14.26], [13.21, 3.72, 9.78]], "Se": [[12.35, 5.12, 8.09], [12.12, 3.88, 11.88], [5.55, 9.8, 3.67], [2.98, 8.79, 5.98], [8.92, 8.38, 13.63], [6.5, 7.88, 7.72], [12.52, 10.52, 13.82], [0.36, 12.32, 0.5], [12.48, 10.34, 10.36], [9.88, 11.85, 12.45], [9.07, 2.04, 10.1], [7.91, 9.83, 10.11], [11.65, 13.52, 1.47], [13.08, 1.45, 9.09], [6.76, 13.72, 10.93], [12.9, 14.31, 12.7], [3.41, 5.81, 8.72], [5.89, 6.72, 11.55], [6.05, 10.94, 13.35], [3.87, 9.5, 10.09], [6.62, 4.08, 8.15], [4.08, 1.94, 5.81], [2.59, 6.62, 12.35], [10.31, 2.31, 6.56], [0.44, 8.04, 9.21], [7.16, 11.47, 6.66], [7.57, 7.05, 2.55], [1.15, 10.41, 12.19], [4.96, 5.86, 5.1], [7.02, 0.22, 7.61], [0.6, 4.12, 10.49], [9.23, 0.65, 13.08]], "Te": [[9.06, 10.14, 5.57], [3.51, 13.78, 10.09], [12.85, 0.73, 4.89], [11.6, 13.4, 5.9], [7.99, 14.23, 14.86], [11.4, 11.26, 2.63], [3.43, 12.71, 5.61], [3.38, 10.34, 0.52], [0.89, 4.4, 0.03], [10.4, 13.56, 8.96], [3.2, 1.64, 1.93], [11.54, 7.32, 2.57], [0.3, 14.54, 3.64], [0.13, 8.0, 0.67], [6.46, 13.74, 3.15], [9.32, 6.13, 9.78], [11.78, 9.07, 8.22], [9.19, 14.01, 4.31], [12.07, 8.3, 5.11], [9.77, 3.51, 2.6], [12.23, 1.88, 0.12], [0.69, 3.84, 6.93], [0.12, 1.71, 0.45], [0.04, 8.02, 5.4], [5.72, 4.53, 0.77], [5.27, 8.35, 0.23], [1.97, 9.17, 2.58], [3.63, 13.9, 13.52], [8.96, 10.65, 1.37], [0.58, 6.0, 3.61], [6.0, 2.8, 11.57], [3.94, 1.89, 9.94], [6.96, 2.68, 4.27], [12.28, 4.31, 1.55], [13.47, 7.26, 12.84], [0.82, 13.78, 9.81], [14.03, 3.8, 4.57], [9.24, 6.0, 6.02], [3.75, 13.87, 1.62], [0.39, 0.24, 12.33], [14.71, 11.87, 3.92], [1.87, 1.4, 7.01], [3.79, 6.42, 1.54], [8.47, 4.36, 13.31], [4.6, 2.45, 14.19], [14.72, 11.55, 6.67]]}}, "density": {"method": "The volume that VASP's r²SCAN+rVV10 gave after the learned potential's quench.", "known_error": "It was about 4% under the measured density in 32 chalcogenide glasses and films.", "g_per_cm3": 5.05}, "thermal_conductivity": {"method": "Calculated by the harmonic theory of Allen and Feldman, in r²SCAN+rVV10 without spin, by our plane-wave PAW DFT code. That relaxed the cell's atoms again at its volume, to 0.003 eV/Å, and found its force constants by perturbation theory, at 300 eV and Γ. They were interpolated to 4×4×4 wavevectors. The long-ranged forces of the Born charges are left out in this cell, where the filled and empty levels at that k-point, which may be a defect's, lie within 0.5 eV, and the levels there are smeared by 0.05 eV. A mode's diffusivity sums its couplings to the others by the heat flux, and we gave that sum's delta function a Gaussian's standard deviation of 0.3 meV, which is four spacings of the lower half of the modes. The modes have Bose–Einstein statistics, and the structure is frozen at every temperature. Anharmonicity, the long free paths of sound waves, any electrons' heat and a film's interfaces are left out.", "known_error": "It usually reads low, and it failed its check on changes. For about 35 chalcogenide glasses and films at room temperature, it gave a median of about 0.75 of the measured value, and 0.6 to 1.15 for eight in ten. Most bulk selenides read about 0.7, as did Ge₂Sb₂Te₅, the best-measured film, while one laboratory's films and two Te-rich glasses mostly read high. It followed the changes among bulk Ge–Ga–Se glasses, but among like tellurides it did worse than assuming none. Other temperatures are unchecked, and many such glasses soften or crystallise below 600 K.", "cautions": ["Some of these results are doubtful; see the notes after them."], "at_300_k_w_per_m_k": 0.131, "along_x_y_and_z_at_300_k_w_per_m_k": [0.148, 0.132, 0.111], "by_temperature_w_per_m_k": {"100 K": 0.123, "150 K": 0.127, "200 K": 0.129, "250 K": 0.13, "300 K": 0.131, "400 K": 0.131, "500 K": 0.131, "600 K": 0.132}, "notes_on_the_results": {"cautions": ["In this cell, some interpolated modes away from Γ are imaginary, and are left out."]}}, "run_times": ["r²SCAN+rVV10 relaxation, perturbation theory and Allen–Feldman sums in our DFT code (100 atoms): 2,733 s on 16 vCPUs (AMD EPYC)."]}